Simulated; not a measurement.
{"formula": "Li5SbS", "space_group": "P4/mmm", "property": "spin–orbit splittings at the band edges", "method": {"name": "r²SCAN with spin–orbit coupling", "program": "dft", "known_error": "In our tests on 11 semiconductors with no atom heavier than tellurium, r²SCAN's split-off energies were typically 5% under the measured ones (in Carrier and Wei, arXiv:cond-mat/0403409), while its gaps are usually too narrow, and its spin splittings have had only one test against measurement (Sakano et al., arXiv:1205.3005)."}, "notes": ["The bands, and so the gap, were made self-consistent with spin–orbit coupling, with no atom moved.", "The crystal has an inversion, which with time reversal keeps every level twofold, so no band's spins are split."], "caution": "The crystal's structure or ground state is in some doubt; see the notes after the results.", "values": {"r²SCAN_gap_without_the_coupling_eV": 1.03, "r²SCAN_gap_with_the_coupling_eV": 1.02, "valence_top_at": "R", "conduction_bottom_at": "M", "valence_spin_splitting_meV": 0, "valence_spin_splitting_coefficient_α_eV_Å": 0, "conduction_spin_splitting_meV": 0, "conduction_spin_splitting_coefficient_α_eV_Å": 0}, "structure": {"cell": {"a": 4.297, "c": 6.372}, "sites": [["Li", "1a", 0, 0, 0], ["Li", "4i", 0, 0.5, 0.2861], ["Sb", "1c", 0.5, 0.5, 0], ["S", "1b", 0, 0, 0.5]], "relaxed_in": "r²SCAN", "starting_structure": "a calculated one from the Materials Project"}, "ground_state": {"method": "r²SCAN", "program": "dft", "energy_above_hull_meV_per_atom": 56, "magnetic_order": "none"}, "notes_on_the_results": {"notes": ["Without the coupling, neither edge is a threefold level that lies clear of the other bands, so no split-off energy is given.", "The remaining notes are on the crystal's structure and ground state.", "Without spin–orbit coupling, a narrow gap in r²SCAN of a compound of Sb, Te, Hg or Tl can be too wide as well as too narrow."]}, "run_times": {"this_property": ["r²SCAN+SOC single point with band energies (7 atoms, 72 k-points, with a search for the band edges over many further k-points): 3 s on 16 vCPUs (AMD EPYC)."]}}